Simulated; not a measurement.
{"formula": "BeAlSiO4(OH)", "space_group": "P2_1/c", "property": "the elastic constants, and the bulk, shear and Young's moduli", "method": {"name": "small strains, starting from the crystal as relaxed in revPBE+D3", "program": "our DFT code", "run_in": "revPBE+D3", "as_run": ["Our DFT code strained the relaxed crystal, in revPBE+D3."], "in_general": "The cell is strained slightly along each independent direction, its atoms are relaxed, and the elastic constants are read from the stresses, in the ground state's own method and magnetic order. The moduli are Hill's means for a dense polycrystal at 0 K. They say how a perfect crystal gives at first, and nothing of when it yields or breaks. Our DFT code, VASP or ABINIT gives the forces and stresses, and our own scripts fit the constants to them. Outside our DFT code they also relax the atoms, and they correct VASP's stress for its cutoff."}, "notes": ["Our DFT code strained the relaxed crystal, in revPBE+D3."], "values": {"bulk_modulus_in_GPa": 144, "shear_modulus_in_GPa": 93, "Young's_modulus_in_GPa": 230}, "structure": {"cell": {"a": 4.647, "b": 14.318, "c": 4.795, "beta": 100.21}, "sites": [["Be", "4e", 0.0446, 0.1991, 0.3271], ["Al", "4e", 0.4577, 0.5558, 0.2479], ["H", "4e", 0.5146, 0.206, 0.4833], ["Si", "4e", 0.0357, 0.6001, 0.6776], ["O", "4e", 0.0294, 0.7006, 0.8454], ["O", "4e", 0.1499, 0.6228, 0.3777], ["O", "4e", 0.2608, 0.5308, 0.8821], ["O", "4e", 0.2929, 0.0545, 0.8975], ["O", "4e", 0.3823, 0.1702, 0.3436]], "relaxed_in": "revPBE+D3", "starting_structure": "a measured one from the Crystallography Open Database"}, "notes_on_the_results": {"notes": ["Elastic constants in GPa (atoms relaxed under strains of about 1%, x along a and y in the plane of a and b): C₁₁ = 275, C₁₂ = 79.2, C₁₃ = 95.4, C₂₂ = 236, C₂₃ = 73.0, C₃₃ = 304, C₄₄ = 102, C₅₅ = 107, C₆₆ = 75.9, C₁₅ = 15.4, C₂₅ = 16.7, C₃₅ = −10.3, C₄₆ = 12.9.", "A polycrystal, by Hill's mean: bulk modulus 144 GPa, shear modulus 93.2 GPa, Young's modulus 230 GPa, Poisson's ratio 0.23."]}, "run_times": {"this_calculation": ["Our DFT code, revPBE+D3 relaxation in a fixed cell for the elastic constants, 9 runs (36 atoms, 72 k-points): from 8 s (3 steps) to 39 s (6 steps) on 16 vCPUs, summing to 2.6 min."]}}